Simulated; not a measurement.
{"formula": "SrAg2IrCl8", "space_group": "P2/m", "property": "relaxed structure and formation energy", "method": {"name": "r²SCAN+rVV10", "program": "dft", "known_error": "On layered crystals in our tests, it missed measured formation enthalpies by 0.08 eV per atom and volumes by 1.9% on average. Its competing phases and elements may have used any of our builds. Put on one zero, their energies agreed within 0.13 meV per atom in nine of ten, but about one magnetic run in fifty ended in another state."}, "notes": ["A learned potential took the relaxation's first steps, and DFT finished it. No distortion of lower symmetry was looked for, except any that an order of spins or orbitals brings, so the crystal may be unstable against one.", "The values with spin–orbit coupling rest on a further run, with no atom moved and the spins started along c. All the others leave it out.", "The hull is built from a list of measured and predicted phases of these elements, in the same method. Most of those were relaxed by a learned potential and then loosely by DFT, which in a few left the potential's cell as it was.", "In our tests the cohesive energies of 22 transition metals missed by 0.4 eV per atom on average, and a compound carries its elements' errors in proportion.", "The states at the Fermi level are averaged over about 0.1 eV.", "A label such as Cl1 counts that element's sites, in the structure's order.", "Our list of phases has no other structure of this formula, so none was compared.", "Its two gaps alone don't show whether spin–orbit coupling has inverted the bands.", "Without a U, r²SCAN+rVV10 can turn an insulating oxide or halide with moments into a metal.", "r²SCAN+rVV10 can give a metal moments that are too large, or that the real one lacks, and can choose the wrong order."], "caution": "Some of these results are doubtful; see the notes after them.", "values": {"formation_energy_eV_per_atom": -1.221, "energy_above_hull_meV_per_atom": 41, "cohesive_energy_eV_per_atom": 3.42, "band_gap_eV": 0.0, "states_at_fermi_level_per_eV_per_atom": 0.35, "unenhanced_sommerfeld_coefficient_mJ_per_K2_per_mol_of_atoms": 0.84, "density_g_per_cm3": 4.49, "volume_Å3_per_atom": 24.04, "magnetic_order": "antiferromagnetic", "kind_of_order_is_decided_in_this_method": false, "net_moment_μB_per_formula_unit": 0.0, "formation_energy_with_spin_orbit_eV_per_atom": -1.227, "band_gap_with_spin_orbit_eV": 0.05, "dimensions_of_bonding": 2, "is_polar": false, "nearest_neighbours_Å": {"Ir–Cl": 2.31, "Ag–Cl": 2.62, "Sr–Cl": 2.88}, "neighbours": {"Ag": "6 Cl (2 at 2.62, 2 at 2.69 and 2 at 2.84 Å) [AgCl₆ octahedron, angles 72 to 99°]", "Sr": "6 Cl (2 at 2.88 and 4 at 2.91 Å) [SrCl₆ octahedron, angles 71 to 109°]", "Ir": "6 Cl (2 at 2.31 and 4 at 2.35 Å) [IrCl₆ octahedron]", "Cl1": "2 Ag at 2.62 Å and 1 Sr at 2.88 Å", "Cl2": "1 Ir at 2.31 Å and 2 Ag at 2.69 Å", "Cl3": "1 Ir at 2.35 Å, 1 Ag at 2.84 Å and 1 Sr at 2.91 Å"}, "shortest_distances_of_other_pairs_Å": {"Ag–Sr": 3.87, "Ag–Ir": 3.89, "Ag–Ag": 3.95, "Sr–Ir": 3.99}, "lowest_mixture_of_other_formulas": [{"formula": "Ag2IrCl6", "space_group": "R-3", "share_of_atoms": 0.75, "formation_energy_eV_per_atom": -0.705, "structure_is_by_analogy": true}, {"formula": "SrCl2", "space_group": "Pnma", "share_of_atoms": 0.25, "formation_energy_eV_per_atom": -2.932, "structure_is_by_analogy": true}], "energy_above_that_mixture_meV_per_atom": 41}, "structure": {"cell": {"a": 5.883, "b": 7.978, "c": 6.65, "beta": 112.46}, "sites": [["Ag", "2i", 0, 0.2477, 0], ["Sr", "1c", 0, 0, 0.5], ["Ir", "1f", 0, 0.5, 0.5], ["Cl", "2m", 0.2738, 0, 0.2222], ["Cl", "2n", 0.2162, 0.5, 0.2745], ["Cl", "4o", 0.264, 0.2959, 0.7258]], "relaxed_in": "r²SCAN+rVV10", "before_relaxation": {"source": "a calculated one from the Alexandria database", "space_group": "P2/m", "cell": {"a": 6.419, "b": 7.998, "c": 6.889, "beta": 111.4}, "sites": [["Ag", "2i", 0, 0.2457, 0], ["Sr", "1c", 0, 0, 0.5], ["Ir", "1f", 0, 0.5, 0.5], ["Cl", "2m", 0.245, 0, 0.2225], ["Cl", "2n", 0.1898, 0.5, 0.27], ["Cl", "4o", 0.2459, 0.2958, 0.7135]]}}, "notes_on_the_results": {"notes": ["Through its 6 Cl, Ag shares edges with 2 Ag, 2 Sr and 2 Ir. Through its 6 Cl, Sr shares edges with 4 Ag and 2 Ir. Through its 6 Cl, Ir shares edges with 4 Ag and 2 Sr.", "The strongest bonds, judged by their lengths, form layers, and the shortest contact between those is Cl–Cl at 3.47 Å.", "The formation energy is relative to fcc Ag, fcc Sr (ferromagnetic in r²SCAN+rVV10, unlike the real metal; the moments lower that metal by about 8 meV per Sr atom), fcc Ir and Cl₂ molecules.", "The SrCl₂ in the mixture lies 9 meV per atom below a measured form, which is in space group Fm-3m (COD 1541509).", "The magnetic order is undecided, since the lowest states are too close to rank with confidence.", "Any gap is under 0.05 eV. Its Fermi level lies about 0.2 eV below a gap of about 2.1 eV, with 2 holes between them for every 24 atoms."]}, "run_times": {"relaxation_and_ground_state": ["The learned potential PET-MAD, first guess at the structure, which DFT may not use (12 atoms): 11 s on 4 vCPUs (Intel Xeon).", "r²SCAN+rVV10 single point, 2 runs (12 atoms): 16 s (72 k-points, light settings) and 27 s (45 k-points, spin-polarised) on 4 vCPUs (Intel Xeon).", "r²SCAN+rVV10 single point, 20 runs (spin-polarised, light settings): from 6 s (12 atoms, 60 k-points) to 38 s (24 atoms, 45 k-points) on 16 vCPUs, summing to 5.8 min.", "r²SCAN+rVV10 relaxation, 4 runs (spin-polarised): from 75 s (12 atoms, 144 k-points, 8 steps) to 2.5 min (24 atoms, 200 k-points, 4 steps) on 16 vCPUs (Intel Xeon), summing to 6.3 min.", "r²SCAN+rVV10 single point with band energies (24 atoms, 200 k-points, bands at 131 k-points, spin-polarised): 3.1 min on 16 vCPUs (AMD EPYC).", "r²SCAN+rVV10 single point with density of states (24 atoms, 45 k-points, 360-point k-mesh for the density of states, spin-polarised): 94 s on 16 vCPUs (Intel Xeon).", "r²SCAN+rVV10+SOC single point with density of states (24 atoms, 45 k-points, 360-point k-mesh for the density of states): 20 min on 16 vCPUs (Intel Xeon).", "r²SCAN+rVV10+SOC single point with band energies, 2 runs (24 atoms, 45 k-points): 81 s (bands at 12 k-points) and 86 s (with a search for the band edges over many further k-points) on 16 vCPUs (Intel Xeon).", "Together these used 11 vCPU-hours."]}}